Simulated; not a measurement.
{"fragment": "SiH3CH3", "formula": "SiCH6", "face": "TiSi(210)", "about": "Part of a network of reactions for the thermal atomic layer deposition of TiSi on itself. The slab was cut from the crystal at rev-vdW-DF2's lattice (a = 6.520, b = 3.632, c = 4.994 Å), and is 8.2 Å thick, with its lowest 56% of atoms held and Si outermost. In rev-vdW-DF2 it had the lowest surface energy of 38 endings of 9 low-index faces that aren't polar, each in its smallest cell, at chemical potentials midway between those of the film's equilibria with its two neighbouring solids. In rev-vdW-DF2's tests of this slab with Cl, CO and an adatom, a finer k-mesh than the energies' moved an energy of adsorption by up to 0.005 eV (0.3%), a wider cell (where the site was the same) by 0.006 eV (0.4%), and more held layers by 0.03 eV (1.6%), where the percentages are of those energies' mean size.", "method": "Plane-wave PAW DFT. rev-vdW-DF2 made the structures and vibrations, from starts that learned potentials proposed, and r²SCAN+rVV10, optB88-vdW and RPBE are single points on those structures. optB88-vdW is close kin to rev-vdW-DF2, so their agreement shows little, and RPBE has no dispersion, so it binds large fragments too weakly. A star marks what is adsorbed. Each fragment is alone in its cell on a clean face, where a film that grows is crowded and rough. Energies are electronic, with no zero-point energy unless they say so. The slab is Ti32Si32, with its lowest 36 atoms held, in a cell of 0.97 nm² by 25 Å, with a dipole correction. Its k-mesh is 2×2 shifted for structures and 3×3 shifted for energies, which are extrapolated from a Gaussian smearing of 0.2 eV. Each energy had a search for lower electronic states. rev-vdW-DF2's also tested for a magnet, and the other methods have spin only where it found one. Free molecules and solids were relaxed in rev-vdW-DF2 too, in cells and meshes of their own, and each method has one cutoff for them and the slab. Atoms count as bonded within 1.22 times the sum of their covalent radii plus 0.1 Å, and hollows of different stacking aren't told apart. Wavenumbers are with the slab held still, so by the reduced mass the stretch of a bond to one of its atoms is too low, by up to about half where that atom is much the lighter.", "search": "The learned potential PET-MAD relaxed 40 starts, which were made by bringing the free molecule down onto the face, and as that could put its centre on the slab, 24 more that were docked. It then tried 16 changes to the lowest. Another learned potential relaxed 96 more starts. DFT relaxed 5 of the proposed structures.", "known_errors": ["Against 9 binding energies of H, O and small molecules on Ru, Rh and Ir, derived from measurements, the mean absolute error was 0.33 eV (29% of the mean size) in rev-vdW-DF2, 0.49 (43%) in r²SCAN+rVV10, 0.33 (29%) in optB88-vdW and 0.29 (25%) in RPBE. In rev-vdW-DF2, all of them were too strong. RPBE's error is mostly that of NH₃ and two alkanes, which it binds too weakly or not at all. In rev-vdW-DF2, 7 differences between them of over 0.2 eV (0.61 on average) were 25% off, and 100% had the right sign. So rev-vdW-DF2 missed our pass mark (0.2 eV and 25%, with differences under 50% off and 85% right in sign). Trends between faces are barely tested. No measured case had a halogen, a precursor or a large ligand, or was on Mo or a compound.", "A random 75 early fragments were searched again, about three times as hard and from another seed. In rev-vdW-DF2 that found a state over 0.1 eV lower (3% of a mean formation energy) in 6 of them, by at most 0.8 eV. The larger ones among them had had about 50 to 65 starts on PET-MAD, where later ones have 112."], "adsorption_energy_eV": {"reaction": "SiH3CH3(g) → SiH3CH3*", "rev-vdW-DF2": -1.17, "r²SCAN+rVV10": -1.23, "optB88-vdW": -1.09, "RPBE": -0.38, "range": "0.85 eV, 88% of their mean size (0.14 eV without RPBE)", "signs": "agree"}, "formation_energy_eV": {"reaction": "CH4(g) + SiH4(g) → SiH3CH3* + H2(g)", "rev-vdW-DF2": -0.93, "r²SCAN+rVV10": -0.97, "optB88-vdW": -0.85, "RPBE": -0.05, "range": "0.92 eV, 131% of their mean size (0.12 eV without RPBE)", "signs": "agree"}, "desorption": {"about": "Whole, by detailed balance with an ideal gas, assuming that every collision sticks with no barrier, on 15 sites a nm². It may react sooner. The adsorbate's atoms vibrate harmonically on a rigid slab, with imaginary modes and those under 50 cm⁻¹ raised to that, which understates the entropy of what is loosely bound.", "°C": [200, 300, 400], "rev-vdW-DF2_zero_point_change_on_adsorbing_eV": 0.02, "free_energy_of_adsorption_at_10_Pa_eV": {"rev-vdW-DF2": [0.06, 0.31, 0.56], "r²SCAN+rVV10": [0.01, 0.26, 0.51], "optB88-vdW": [0.14, 0.39, 0.64]}, "log10_rate_constant_per_s": {"rev-vdW-DF2": [4.7, 6.8, 8.2], "r²SCAN+rVV10": [4.2, 6.3, 7.8], "optB88-vdW": [5.6, 7.5, 8.8], "range": [1.4, 1.2, 1.0]}, "unbound_at_this_structure_or_too_weakly_bound_for_a_rate_in": ["RPBE"]}, "in_rev-vdW-DF2": {"bonded": "Si to 1 Si and 2 Ti; H to 1 Ti (×2)", "bonds_to_the_slab_Å": {"Si5–Ti(s)": [2.72, 2.75], "Si5–Si(s)": [2.86], "H7–Ti(s)": [1.85], "H8–Ti(s)": [1.87]}, "own_bonds_Å": {"C1–H2": 1.1, "C1–H3": 1.1, "C1–H4": 1.1, "C1–Si5": 1.89, "Si5–H6": 1.5, "Si5–H7": 1.63, "Si5–H8": 1.64}, "bader_charge_e": -0.47, "bader_charges_e": {"C1": -0.7, "H2": 0.02, "H3": 0.0, "H4": 0.01, "Si5": 2.12, "H6": -0.66, "H7": -0.63, "H8": -0.63}, "work_function_eV": {"clean": 4.59, "with_it": 4.53}, "d_band_centre_of_the_bonded_atoms_when_clean_eV": 1.05, "largest_move_of_a_slab_atom_Å": 0.13, "wavenumbers_cm-1": "85 96 109 173 217 227 455 582 658 685 747 789 864 1223 1240 1290 1395 1401 1437 1527 2086 2934 3011 3014", "poses_and_their_eV_above_it_on_the_structures_mesh": [["Si to 1 Si and 2 Ti; H to 1 Ti (×2)", 0.0], ["Si to 2 Ti; H to 1 Ti (×2)", 0.01], ["Si to 1 Si and 2 Ti; H to 1 Ti (×2)", 0.05], ["Si to 1 Si and 3 Ti; H to 1 Ti (×3)", 0.39]], "structure_Å": "C1 0.00 0.00 2.86; H2 -0.11 -0.76 3.66; H3 -0.97 0.10 2.36; H4 0.25 0.96 3.34; Si5 1.40 -0.50 1.70; H6 2.60 -0.67 2.57; H7 1.79 0.97 1.11; H8 1.00 -2.08 1.51; Ti(s) 1.73 0.74 -0.73; Ti(s) 1.11 -2.26 -0.36; Si(s) 3.48 -1.35 -0.07"}, "run_times": ["a search for a fragment's poses with the learned potential PET-MAD (72 atoms): 251 s on 16 vCPUs (AMD EPYC).", "relaxations with a learned potential, and not DFT (72 atoms): 14 s on one shared H100.", "rev-vdW-DF2 relaxation of a slab, 6 runs (64 to 72 atoms): 52 to 208 s each on 16 vCPUs (AMD EPYC, Intel Xeon).", "rev-vdW-DF2 single point on a slab, with a search for lower electronic states, 4 runs (64 to 72 atoms): 60 to 479 s each on 16 vCPUs (AMD EPYC, Intel Xeon).", "r²SCAN+rVV10 single point on a slab, with a search for lower electronic states, 2 runs (64 to 72 atoms): 128 to 346 s each on 16 vCPUs (Intel Xeon).", "optB88-vdW single point on a slab, with a search for lower electronic states, 2 runs (64 to 72 atoms): 72 s each on 16 vCPUs (Intel Xeon).", "RPBE single point on a slab, with a search for lower electronic states, 2 runs (64 to 72 atoms): 32 to 55 s each on 16 vCPUs (Intel Xeon).", "rev-vdW-DF2 force constants of an adsorbate by finite differences in the DFT code, 2 runs (72 atoms): 267 to 284 s each on 16 vCPUs (AMD EPYC, Intel Xeon)."]}